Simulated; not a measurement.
{"film": "amorphous In–W–Zn oxide (In:W:Zn = 3:1:2)", "defect": "a proton", "series": "Protons in whole cells of amorphous oxides, from film to film", "method": "Plane-wave PAW DFT in our DFT code, at the one k-point (¼, ¼, ¼) and at the film's own fixed lattice. r²SCAN found the structures, with the middle of a smooth cutoff at 330 eV in the searches and then at 540 eV. HSE06, DD-PBE0 and HISS are single points at those structures, at 510 eV. DD-PBE0 has 1/ε∞ = 0.254 of exact exchange, by the film's calculated ε∞, and HISS is a double range-separated hybrid. An even number of electrons was relaxed without spin, and then tested for a lower magnetic state in r²SCAN, but in the hybrids' single points only where W has about a fifth or more of r²SCAN's highest filled level. \"HSE06, relaxed\" has each structure converged again in HSE06. The search alone was at the k-point (½, ½, ½). A site is named by the metals about its O in the perfect film. The proton was relaxed from three starts on every O, and from more on the lower ones, with no anneal of the film. The hydride was relaxed in holes throughout the cell, and again about the lowest. No search was made for single electrons on one or two W ions, which r²SCAN may not hold. A minimum or a hop wasn't kept if its atoms that move over 0.5 Å are 20 or more, and form a chain across the cell, and so join their own images. A glass can relax for good when it's disturbed. So at low or limiting minima the defect was undone and the film relaxed, and any gain of over 0.05 eV was added back there, and at each minimum that is nearer to that film than to the first. That test can miss a gain, so a low site may still owe some of its depth to one. It can also find a gain that a form hadn't taken, which puts that form too high. At −1, H was also searched throughout the cell as a hydroxyl beside two electrons that metals trap, mostly by drawing two metals together as the O between them made way, or by making room for a lone pair on any Sn, Sb or Ge. That search was at (¼, ¼, ¼), and passed over any form whose undoing left the glass itself lower. Each such form has its own correction for images. It had no hops, so how fast it arises is unknown. Hops between those minima were then tried in rounds, the likeliest to carry the flow first, by nudged elastic bands or from guessed saddles, and each saddle was converged and relaxed down both sides. It gets the lesser of their gains, and lies no lower than either. A converged elastic band also joins its own ends, at its top, and a low one that failed to was run longer, with twice the images. A band can step over a narrow saddle or a gain, or pass through a minimum or a hop that spans the cell, and so may join its ends too low. The search paired only minima whose O lie within 3.5 Å in the perfect film, and tried at most two hops between two O. But the film can shift two O together, so a last stage also allowed pairs whose O lie further apart, and any hop that was guessed to be low. It tried those that were likely to lower the way across, in up to six rounds. The long-range barrier is the top of the lowest way that was found from a site to its own periodic image, over the cell's lowest site, without the zero-point energy. The diffusivity D is that of one defect in equilibrium on the whole periodic network, as the mean of three axes. The search aims at the lowest way in any direction, so D is often that of one channel, which repeats from cell to cell. Rates are from harmonic transition-state theory with quantum modes and no thermal expansion, times Skodje and Truhlar's tunnelling factor for a parabolic barrier. A prefactor is one saddle's rate divided by exp(−barrier/kT), so it includes the zero-point energy, which the barrier leaves out. Every method's rate has r²SCAN's prefactor, in which any other mode within 15 cm⁻¹ of zero counts as 15. The modes are the whole cell's, at the search's settings. A site's share of the time includes its vibrations' free energy, and a rate from the lowest site counts only for that site's share. Only the sites and saddles that matter most were converged at 540 eV, and have their own hybrids and modes. The rest keep the search's energies, moved as those moved on average, though a hybrid can reorder them by a few tenths of an eV. A step's free energy is never taken as lower than that of either end. Where unconverged minima more than halved D in that way, the weightiest were converged too. A missed hop would make D too low, and a missed deeper site too high. A real film also has rarer and deeper sites than one cell, and other defects that trap, so fewer defects should move more slowly there. A formation energy has the Fermi level at the same method's conduction edge, with the atoms at rest, counts O from ½O₂ and H from ½H₂, and has Kumagai and Oba's correction for a charge's images, as the mean over the cell's converged structures at that charge. The level is the Fermi level at which the lowest forms that were found at the two charges tie, wherever they lie in the cell. It's counted from that edge, so one in the gap is negative. D at the edge is for the Fermi level at the conduction edge, if the proton freely becomes the cell's lowest hydride or, where that was searched, its lowest hydroxyl beside two trapped electrons, which are assumed not to move. It counts H's own three modes in each. A hydride can in fact hop, which may raise it by several decades where the (+1/−1) level is in the gap, while a lower form at −1 would lower it. A metal counts as bonded to O and to H within 2.65 and 2.45 Å for In, 2.55 and 2.25 Å for W and 2.5 and 2.25 Å for Zn. A bond to O is broken or made if it passes that by 0.15 Å on both sides.", "film's_making": "The film is modelled by 6 cubic and periodic cells of 155 atoms, with no surface and no hydrogen of their own. They're fully oxidised (In at +3, W at +6, Zn at +2), so no cation dopes them, and they have no carriers. A learned potential cooled each from a melt, at 30 K/ps from 1,900 to 700 K, at no pressure. Its cations began mixed at random, and cells so small can't show whether they would separate. r²SCAN relaxed the cells to zero pressure, though a cube keeps a shear stress, mostly of 1 to 2 GPa, and aged them: it put a vacancy (neutral, and +2) or a proton at each O, or a hydride beside each metal atom, relaxed, undid that and relaxed again, and kept forms that were over 0.04 eV lower with no O–O or metal–metal bond. A wider search can still find lower ones. A sputtered or ALD film isn't made so, and its structure may differ.", "known_errors": "The following tests are of the same methods in amorphous In–Ga–Zn oxides, and not in this film. In six cells of different compositions, r²SCAN's search went on with more starts at every O and about 70% more hops, but within its limits on which minima it pairs. That moved the barrier by at most 0.04 eV (3%), and D at 300 °C by at most 0.4 of a decade. An anneal by a learned potential, of 32 ps at up to 900 K, then led to a deeper site in two, by 0.12 and 0.18 eV (9 and 15% of the barrier, and about a decade in D), or in all six, by up to 0.5, if changes that span the cell count. In 14 cells the lowest site and the two weightiest saddles were converged again in a cell eight times as large, in r²SCAN at the lower cutoff and with no new search. The heights of 27 saddles moved by 0.12 eV (root mean square; 9% of the mean barrier), and by up to 0.3, while 1 didn't converge. None of those cells was of lowered density. Some of a site's depth in a hybrid may be a gain of the film's that r²SCAN lacks. The remaining tests were of single hops in such films. At the full cutoff and with opposite finite differences, 12 hops' r²SCAN prefactors moved by 0.08 of a decade (root mean square; 20%), but the harmonic approximation itself wasn't tested. At the same structures, 31 r²SCAN barriers differed in VASP by 0.05 eV (root mean square; 6%). Against the RPA at the same structures, 36 barriers of defects with H were on average 12% lower in r²SCAN, and 7 to 8% in HSE06 and DD-PBE0, while HISS's scattered by 12%. For 24 of bare vacancies, the root mean square difference was 5% in HSE06 and DD-PBE0, 10% in r²SCAN and 14% in HISS.", "lab_check": "Nothing that this method gives for defects in this film has been checked against measurements. Against six measured amorphous oxides with Sn or Mg, HSE06's gaps were on average 31% too narrow, and HISS's and DD-PBE0's 12 and 15% off (root mean squares). What follows is of the same method in oxides of In, Ga and Zn alone. For H⁺ in crystalline In₂O₃, HSE06's diffusivity at 450 °C was 6 times the measured one, within our bar of 30 times, but its activation energy was 44% (0.21 eV) too high, which misses our bar of 25%. In amorphous InGaZnO₄, HSE06's diffusivity (a geometric mean of eight cells) was off from four measured ones by a factor of 12 (from the logarithms' root mean square), within the bar of 30, being about 12 times too low at 100 °C and 19 times too high at 400. Its activation energy was 54% (0.44 eV) over the slope through those four, which misses the bar of 25%, and the other methods' were 46 to 68% over. The search was widened after the first comparison, in which HSE06 had a factor of 14 and 61%. The four are from one study, by way of a later paper's figure, of films rich in H whose ratio we took to be 1:1:1, and don't lie on one line: deuterium's slope up to 200 °C is 0.89 eV, and H's from 300 °C is 1.29. In crystalline ZnO, where we set no bar as measured slopes disagree, HSE06's diffusivity at 300 °C was about 85 times two measured ones, which traps may lower. Models of films' anneals and transistors' drift that were built on like calculations have missed their tests against measurements.", "cell": {"name": "cell 4", "atoms": "In30 W10 Zn20 O95", "side_Å": 12.66, "film's_density_g/cm³": 6.67, "defects_per_cm³": "5e+20"}, "search": "426 relaxations and 362 tried hops (2 of them in the last stage) gave 287 minima and 290 saddles that were kept. Of those, 1 sites and 14 tops were converged at 540 eV and kept, which in r²SCAN at 300 °C have 100% of the defect's time and 84% of the resistance. The main ones are given.", "lowest_sites": [{"site": "O 147 (In3)", "hydrogen": [{"nearest_O_Å": 0.965, "next_O_Å": 2.3, "between_those_O_Å": 2.76, "nearest_O's_metals": "In at 2.10 Å (5 O), In at 2.16 Å (6 O)", "Bader_charge_e": 0.58}], "film's_change": {"furthest_move": "O by 1.94 Å", "move_over_0.5_Å": "3 O and 1 In", "bonds_broken": "3 In–O", "bonds_made": "2 In–O"}, "share_of_the_defect's_time_in_r²SCAN": {"100 °C": "100%", "400 °C": "100%"}}], "lowest_way_across_in_r²SCAN": {"steps": 18, "sites": "O 77 (In4), O 109 (In3), O 129 (In3), O 87 (In2Zn), O 64 (In2Zn2), O 65 (In2Zn), O 138 (In3Zn), O 98 (In2Zn), O 147 (In3), O 77 (In4)"}, "limiting_steps": [{"step": "the proton moves to another O", "top": "a saddle", "sites": ["In3", "In2Zn"], "H_moves_Å": 3.2, "film's_change": {"furthest_move": "O by 0.36 Å"}, "hydrogen": [{"nearest_O_Å": 1.22, "next_O_Å": 1.25, "between_those_O_Å": 2.41, "nearest_O's_metals": "Zn at 1.92 Å (4 O), In at 2.17 Å (6 O), In at 2.18 Å (5 O)", "Bader_charge_e": 0.59}], "atoms_within_3.5_Å_of_the_moving_H_xyz": "H 0.00 0.00 0.00; O -0.67 -0.70 -0.74; O 0.47 0.35 1.10; In -0.54 -1.63 1.22; In 0.15 2.35 0.35; Zn 0.31 -1.70 -2.05; O -0.71 2.09 -1.56; O -1.84 1.82 1.02; O 1.66 -2.33 0.67; In -2.79 -0.23 -0.94; O -2.66 -1.15 1.06; O 2.31 -1.39 -1.77; O 2.05 2.35 -0.83; In 3.18 0.46 -0.96; O 3.27 0.32 1.17", "imaginary_wavenumber_cm⁻¹": 1116, "over_the_lowest_site_eV": {"r²SCAN": 1.63, "HSE06": 1.64, "DD-PBE0": 1.64, "HISS": 1.74, "HSE06, relaxed": 1.61}, "prefactor_from_r²SCAN's_lowest_site_THz": {"100 °C": 170.0, "200 °C": 59.0, "300 °C": 32.0, "400 °C": 21.0}, "share_of_the_network's_resistance_in_r²SCAN": {"100 °C": "30%", "400 °C": "26%"}}, {"step": "the proton moves to another O, with its O–H bond whole at the top", "top": "a saddle", "sites": ["In2Zn", "In2Zn2"], "H_moves_Å": 4.05, "film's_change": {"furthest_move": "O by 0.89 Å", "move_over_0.5_Å": "1 O and 1 Zn", "bonds_broken": "1 Zn–O", "bonds_made": "1 Zn–O"}, "hydrogen": [{"nearest_O_Å": 1.041, "next_O_Å": 1.42, "between_those_O_Å": 2.4, "nearest_O's_metals": "Zn at 2.01 Å (5 O), Zn at 2.08 Å (4 O), In at 2.13 Å (6 O)", "Bader_charge_e": 0.61}], "atoms_within_3.5_Å_of_the_moving_H_xyz": "H 0.00 0.00 0.00; O -0.20 0.94 0.39; O 0.65 -1.26 -0.04; Zn 0.75 -0.09 1.83; Zn 0.18 1.30 -1.62; In -1.15 -1.83 -0.97; O -1.02 -0.14 -2.17; In -1.75 2.40 0.49; O -1.65 -2.71 0.85; O -0.12 1.83 2.82; O 1.55 0.89 -2.88; O -0.48 3.09 -1.32; In 2.25 -2.54 -0.45; O 0.26 -2.01 2.82", "imaginary_wavenumber_cm⁻¹": 136, "over_the_lowest_site_eV": {"r²SCAN": 1.55, "HSE06": 1.49, "DD-PBE0": 1.49, "HISS": 1.47, "HSE06, relaxed": 1.48}, "prefactor_from_r²SCAN's_lowest_site_THz": {"100 °C": 3.2, "200 °C": 2.6, "300 °C": 2.2, "400 °C": 1.9}, "share_of_the_network's_resistance_in_r²SCAN": {"100 °C": "19%", "400 °C": "7%"}}, {"step": "the proton moves to another O", "top": "a saddle", "sites": ["In2Zn", "WZn"], "H_moves_Å": 3.33, "film's_change": {"furthest_move": "O by 0.53 Å", "move_over_0.5_Å": "1 O"}, "hydrogen": [{"nearest_O_Å": 1.09, "next_O_Å": 1.35, "between_those_O_Å": 2.44, "nearest_O's_metals": "W at 1.86 Å (5 O)", "Bader_charge_e": 0.61}], "atoms_within_3.5_Å_of_the_moving_H_xyz": "H 0.00 0.00 0.00; O -0.81 0.72 -0.11; O 1.01 -0.90 0.03; Zn -0.31 -1.56 -1.32; W -0.05 2.41 0.09; In 0.95 -0.34 2.21; O -1.04 -1.33 2.01; O 0.41 1.95 1.83; O 1.43 2.28 -0.78; O -1.66 -0.61 -2.40; O -0.64 -3.15 0.06; O -1.33 2.91 -1.23; In 2.11 -2.74 0.48", "imaginary_wavenumber_cm⁻¹": 245, "over_the_lowest_site_eV": {"r²SCAN": 1.49, "HSE06": 1.52, "DD-PBE0": 1.53, "HISS": 1.56, "HSE06, relaxed": 1.51}, "prefactor_from_r²SCAN's_lowest_site_THz": {"100 °C": 3.8, "200 °C": 2.3, "300 °C": 1.6, "400 °C": 1.3}, "share_of_the_network's_resistance_in_r²SCAN": {"100 °C": "7%", "400 °C": "17%"}}, {"step": "the proton moves to another O", "top": "a saddle", "sites": ["In3", "In4"], "H_moves_Å": 3.87, "film's_change": {"furthest_move": "O by 2.07 Å", "move_over_0.5_Å": "2 O", "bonds_broken": "2 In–O", "bonds_made": "3 In–O"}, "hydrogen": [{"nearest_O_Å": 1.183, "next_O_Å": 1.2, "between_those_O_Å": 2.34, "nearest_O's_metals": "In at 2.16 Å (5 O), In at 2.16 Å (6 O), In at 2.26 Å (7 O)", "Bader_charge_e": 0.6}], "atoms_within_3.5_Å_of_the_moving_H_xyz": "H 0.00 0.00 0.00; O -1.03 0.53 0.23; O 1.14 -0.33 0.16; In 0.36 2.17 0.09; In -0.66 -0.99 1.86; In 1.13 -0.79 -1.95; O 0.44 1.55 -1.97; O -0.93 -1.71 -1.85; O -2.24 -2.08 0.97; O 0.54 -2.83 1.57; In -3.17 0.84 0.25; In 3.29 0.15 0.38; O 2.48 2.20 0.54", "imaginary_wavenumber_cm⁻¹": 789, "over_the_lowest_site_eV": {"r²SCAN": 1.57, "HSE06": 1.53, "DD-PBE0": 1.54, "HISS": 1.57, "HSE06, relaxed": 1.52}, "prefactor_from_r²SCAN's_lowest_site_THz": {"100 °C": 37.0, "200 °C": 19.0, "300 °C": 13.0, "400 °C": 9.3}, "share_of_the_network's_resistance_in_r²SCAN": {"100 °C": "10%", "400 °C": "9%"}, "sets_the_barrier_in": ["r²SCAN"]}, {"step": "the proton turns on its O", "top": "a saddle", "sites": ["In4"], "H_moves_Å": 1.73, "film's_change": {"furthest_move": "O by 0.19 Å"}, "hydrogen": [{"nearest_O_Å": 0.971, "next_O_Å": 1.71, "between_those_O_Å": 2.51, "nearest_O's_metals": "In at 2.13 Å (6 O), In at 2.20 Å (5 O), In at 2.46 Å (6 O)", "Bader_charge_e": 0.58}], "atoms_within_3.5_Å_of_the_moving_H_xyz": "H 0.00 0.00 0.00; O 0.93 0.21 -0.21; O -1.49 0.84 0.05; In -1.29 -0.51 1.73; In 0.74 -0.28 -2.28; In -0.10 2.44 -0.16; O 0.06 -2.33 1.29; O -1.34 -1.30 -2.12; O 0.01 1.95 -2.26; In 3.04 0.71 0.07; O 0.31 -0.21 3.14; O 1.19 -2.38 -1.76; O -2.70 -1.77 0.79; O 2.03 2.65 0.29; O 2.79 0.43 -1.99", "imaginary_wavenumber_cm⁻¹": 340, "over_the_lowest_site_eV": {"r²SCAN": 1.56, "HSE06": 1.57, "DD-PBE0": 1.57, "HISS": 1.63, "HSE06, relaxed": 1.56}, "prefactor_from_r²SCAN's_lowest_site_THz": {"100 °C": 5.3, "200 °C": 5.1, "300 °C": 4.9, "400 °C": 4.8}, "share_of_the_network's_resistance_in_r²SCAN": {"100 °C": "3%", "400 °C": "4%"}, "sets_the_barrier_in": ["HSE06", "DD-PBE0", "HISS", "HSE06, relaxed"]}], "long-range_barrier_eV": {"r²SCAN": 1.57, "HSE06": 1.57, "DD-PBE0": 1.57, "HISS": 1.63, "HSE06, relaxed": 1.56}, "its_range_across_methods": {"eV": 0.07, "percent_of_their_mean": 4}, "that_barrier_plus_the_lowest_site's_formation_energy_eV": {"r²SCAN": 0.4, "HSE06": 0.58, "DD-PBE0": 0.93, "HISS": 0.95, "HSE06, relaxed": 0.59}, "level_(+1/−1)_between_the_lowest_forms,_with_H⁻_alone_at_−1,_from_the_conduction_edge_eV": {"r²SCAN": 0.71, "HSE06": 0.56, "DD-PBE0": 0.21, "HISS": 0.23, "HSE06, relaxed": 0.54}, "that_level_with_the_lower_of_H⁻_and_a_hydroxyl_beside_two_trapped_electrons_eV": {"r²SCAN": 0.49, "HSE06": 0.24, "DD-PBE0": -0.1, "HISS": -0.01, "HSE06, relaxed": 0.06}, "methods_agree_on_that_one's_sign": false, "diffusivity": {"100 °C": {"log10_of_D_in_cm²/s": {"r²SCAN": -22.2, "HSE06": -22.3, "DD-PBE0": -22.3, "HISS": -23.2, "HSE06, relaxed": -22.1}, "range_in_decades": 1.1, "log10_of_D_at_the_edge": {"r²SCAN": -22.2, "HSE06": -22.3, "DD-PBE0": -24.9, "HISS": -23.6, "HSE06, relaxed": -22.1}, "proton's_over_deuteron's_in_r²SCAN": 3.0}, "200 °C": {"log10_of_D_in_cm²/s": {"r²SCAN": -18.0, "HSE06": -18.0, "DD-PBE0": -18.1, "HISS": -18.7, "HSE06, relaxed": -17.9}, "range_in_decades": 0.8, "log10_of_D_at_the_edge": {"r²SCAN": -18.0, "HSE06": -18.0, "DD-PBE0": -20.1, "HISS": -19.1, "HSE06, relaxed": -17.9}, "proton's_over_deuteron's_in_r²SCAN": 2.4}, "300 °C": {"log10_of_D_in_cm²/s": {"HSE06": -15.3, "DD-PBE0": -15.3, "HISS": -15.8}, "range_in_decades": 0.7, "log10_of_D_at_the_edge": {"HSE06": -15.3}, "proton's_over_deuteron's_in_r²SCAN": 2.1}, "400 °C": {"log10_of_D_in_cm²/s": {"r²SCAN": -13.3, "HSE06": -13.3, "DD-PBE0": -13.4, "HISS": -13.8, "HSE06, relaxed": -13.2}, "range_in_decades": 0.6, "log10_of_D_at_the_edge": {"r²SCAN": -13.3, "HSE06": -13.3, "DD-PBE0": -14.7, "HISS": -14.1, "HSE06, relaxed": -13.3}, "proton's_over_deuteron's_in_r²SCAN": 1.9}}, "Arrhenius_fit_of_D": {"activation_energy_eV": {"r²SCAN": 1.49, "HSE06": 1.48, "DD-PBE0": 1.49, "HISS": 1.56, "HSE06, relaxed": 1.47}, "log10_of_D0_in_cm²/s": {"r²SCAN": -2.1, "HSE06": -2.2, "DD-PBE0": -2.3, "HISS": -2.1, "HSE06, relaxed": -2.3}}, "notes": ["The defect was undone at 40 minima of charge +1, and gains of up to 0.08 eV were added back at 7 of all 287.", "At 2 of the converged sites and tops the run in relaxed HSE06 failed or moved away, so the HSE06 single point stands in, plus the others' mean change on relaxing."], "run_times": ["rough r²SCAN relaxations of a search, in our DFT code, 46 runs (155 atoms): 31 to 373 s each on 4 vCPUs (AMD EPYC, Intel Xeon).", "rough r²SCAN searches for saddles, from guesses or nudged elastic bands, with their descents, in our DFT code, 359 runs (156 atoms): 84 to 3,186 s each on 4 vCPUs (AMD EPYC, AMD EPYC 9755, Intel Xeon).", "rough r²SCAN nudged elastic bands with twice the images, and their saddles and descents, in our DFT code (156 atoms): 2,610 s on 8 vCPUs (Intel Xeon).", "r²SCAN relaxation and single point, in our DFT code, 4 runs (156 atoms): 274 to 323 s each on 8 vCPUs (AMD EPYC).", "single points in HSE06, DD-PBE0, HISS, with the search for lower states, in our DFT code, 15 runs (156 atoms): 43 to 68 s each on one H100.", "HSE06 relaxation and single point, in our DFT code, 4 runs (156 atoms): 28 to 38 s each on one H100.", "the whole cell's rough r²SCAN force constants, by finite differences, in our DFT code, 12 runs (156 atoms): 114 to 161 s each on one H100.", "r²SCAN saddle search and single point, in our DFT code, 11 runs (156 atoms): 303 to 913 s each on 8 vCPUs (AMD EPYC, Intel Xeon).", "HSE06 saddle search and single point, in our DFT code, 11 runs (156 atoms): 35 to 80 s each on one H100.", "the molecule H₂ in each method, in our DFT code (2 atoms): 42 s on one H200."]}